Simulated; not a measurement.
{"formula": "PdGa2Sn", "space_group": "P2_1/m", "property": "electric field gradients and quadrupole couplings", "method": {"name": "r²SCAN", "program": "our DFT code", "known_error": "In our tests on 74 crystals, 83 quadrupole couplings of various elements lay typically 10% from the measured ones, and within 25% four times in five, though small ones can be far off."}, "notes": ["The gradients are for atoms at rest. Vzz is the tensor's principal value of largest size. A coupling is the size of eQVzz/h, for the isotope's tabulated quadrupole moment Q (Stone, IAEA, INDC(NDS)-0833, 2021).", "Spin–orbit coupling is left out, which can move the gradients at and beside Sn. In our tests it moved some heavy elements' by next to nothing, and Bi's in Bi₂Se₃ by over half.", "The gradient at Pd is what is left of large parts that cancel. In our repeats of gradients over 0.3 × 10²¹ V/m² that passed our other checks, our DFT code's and VASP's sizes differed by over a quarter at 3 of 36 sites of Pd and 12 of 55 of Pt.", "The remaining notes are on the crystal's structure and ground state.", "r²SCAN puts grey tin, the reference for Sn, about 0.1 eV per atom too far below white tin, the metal (against the real difference in Mehl et al., arXiv:2010.07168). So a metal's formation energy can be about 0.1 eV too high for each Sn atom, as our fit to measured intermetallics also finds, with a wide scatter. That changes its energy above the hull only where elemental Sn is a competing phase."], "caution": "Some of these results are doubtful; see the notes after them.", "structure": {"cell": {"a": 3.949, "b": 8.165, "c": 4.766, "beta": 103.99}, "sites": [["Pd", "2e", 0.2578, 0.25, 0.4771], ["Ga", "4f", 0.3405, 0.5396, 0.714], ["Sn", "2e", 0.9002, 0.25, 0.9018]], "relaxed_in": "r²SCAN", "starting_structure": "a calculated one from the Alexandria database"}, "values": {"sites": {"Pd": {"Vzz_1e21_V_per_m2": -2.95, "asymmetry": 0.28, "isotope": "105Pd", "quadrupole_coupling_size_MHz": 47.0, "highest_NQR_line_MHz": 13.9}, "Ga": {"Vzz_1e21_V_per_m2": 4.76, "asymmetry": 0.73, "Vzz_axis": "at 84° to its shortest bond (to Pd)", "isotope": "69Ga", "quadrupole_coupling_size_MHz": 19.7, "highest_NQR_line_MHz": 10.7}, "Sn": {"Vzz_1e21_V_per_m2": -10.1, "asymmetry": 0.48}}}, "ground_state": {"method": "r²SCAN", "program": "our DFT code", "energy_above_hull_meV_per_atom": 143, "magnetic_order": "none"}, "notes_on_the_results": {"notes": ["By Löwdin's projections, Ga's p orbital along the axis of Vzz holds 0.62 electrons, and the two across it 0.71 each on average. These counts move charge from anions to cations, so they compare only between sites with like neighbours, and to about 0.03 electron. In our tests an imbalance of under 0.2 electron followed the gradient poorly.", "At Pd and Sn, a coarser mesh of k-points may change the gradient by up to a quarter, or by 0.04 × 10²¹ V/m² where it is small.", "The remaining notes are on the crystal's structure and ground state.", "Started from a learned potential's guess instead, DFT relaxes the crystal into another form, with space group Cmcm and 18.79 Å³ per atom, which is 7 meV per atom lower, and which the energy above the hull doesn't count."]}, "run_times": {"this_property": ["Our DFT code, r²SCAN single point with electric field gradients, 2 runs (8 atoms): 32 s (1,260 k-points) and 50 s (2,520 k-points) on 16 vCPUs (Intel Xeon).", "Our DFT code, r²SCAN single point (8 atoms, 576 k-points): 8 s on 16 vCPUs (AMD EPYC).", "Together these used 24 vCPU-minutes."]}}